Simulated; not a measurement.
{"formula": "CrFeRuSi", "space_group": "F-43m", "property": "magnetic ordering temperature, exchange couplings and magnons", "method": {"name": "r²SCAN linear response, with a classical Monte Carlo", "program": "The DFT code and UppASD 6.0.2"}, "notes": ["The spins are turned slightly, with all the electrons free to relax, and the energy is mapped on E = −Σ J e·e over pairs of unit vectors, so a positive J favours parallel spins.", "The magnons are from linear spin-wave theory without anisotropy.", "The Curie–Weiss temperature is much rougher than an ordering temperature, and can have the wrong sign where couplings compete.", "A coupling's neighbours are the number of such pairs that an atom of its first site has, on average.", "The remaining notes are on the crystal's structure and ground state.", "r²SCAN puts the magnetic metals Cr, Fe and Co too low in energy beside many of their compounds, so one that has been made can seem unstable, most of all where that element is among its competing phases.", "In an intermetallic compound, boride, carbide or silicide of a transition metal, the gap in r²SCAN can be too wide as well as too narrow.", "r²SCAN can choose the wrong magnetic order, or give one to a crystal that really has none."], "caution": "Some of these results are doubtful; see the notes after them.", "values": {"neel_temperature_K": 67, "mean_field_temperature_K": 91, "curie_weiss_temperature_K": -416, "model_keeps_the_order": true, "magnon_bandwidth_meV": 198, "fastest_magnon_speed_km_per_s": 34, "slowest_magnon_speed_km_per_s": 24, "mean_spins_with_what_they_induce_μB": {"Cr": 1.96, "Fe": 0.34}, "chief_couplings": [{"pair": "Cr–Fe", "distance_Å": 2.48, "neighbours": 1, "spins": "opposed", "J_meV": -0.38}, {"pair": "Cr–Fe", "distance_Å": 2.48, "neighbours": 3, "spins": "parallel", "J_meV": -0.08}, {"pair": "Cr–Fe", "distance_Å": 4.76, "neighbours": 3, "spins": "opposed", "J_meV": -1.26}, {"pair": "Cr–Fe", "distance_Å": 4.76, "neighbours": 9, "spins": "67% opposed", "J_meV": -0.77}, {"pair": "Cr–Fe", "distance_Å": 7.45, "neighbours": 12, "spins": "75% opposed", "J_meV": -0.64}, {"pair": "Cr–Fe", "distance_Å": 7.45, "neighbours": 4, "spins": "75% opposed", "J_meV": -0.15}, {"pair": "Cr–Cr", "distance_Å": 4.06, "neighbours": 12, "spins": "half opposed", "J_meV": -6.06}, {"pair": "Cr–Cr", "distance_Å": 5.74, "neighbours": 6, "spins": "opposed", "J_meV": -2.09}, {"pair": "Cr–Cr", "distance_Å": 7.03, "neighbours": 24, "spins": "half opposed", "J_meV": -0.49}, {"pair": "Fe–Fe", "distance_Å": 4.06, "neighbours": 6, "spins": "opposed", "J_meV": -1.17}, {"pair": "Fe–Fe", "distance_Å": 4.06, "neighbours": 6, "spins": "parallel", "J_meV": -0.86}, {"pair": "Fe–Fe", "distance_Å": 5.74, "neighbours": 6, "spins": "opposed", "J_meV": -2.94}]}, "structure": {"cell": {"a": 5.739}, "sites": [["Cr", "4a", 0, 0, 0], ["Fe", "4c", 0.25, 0.25, 0.25], ["Ru", "4d", 0.75, 0.75, 0.75], ["Si", "4b", 0.5, 0.5, 0.5]], "relaxed_in": "r²SCAN", "starting_structure": "a calculated one from the Open Quantum Materials Database"}, "ground_state": {"method": "r²SCAN", "program": "dft", "energy_above_hull_meV_per_atom": 99, "magnetic_order": "antiferromagnetic"}, "notes_on_the_results": {"notes": ["In this calculation it is an insulator, with a gap of 0.33 eV. That is judged on a k-mesh, between whose points so narrow a gap may close.", "All of one atom's couplings add up to: Cr +23.1, Fe +29.4 meV. In such a sum each counts as positive where it favours this order. The model fades them out between 7 and 14 Å, and each sum is of the faded ones, though the chief couplings are given whole. Pairs that the crystal's symmetry relates have different couplings in this order, which no Heisenberg model on a rigid lattice would give. One cause may be that the order strains the cell, so that the pairs' lengths differ from those listed by up to 0.02 Å. The couplings are therefore averaged for all but the magnons, and then add up to: Cr +19.1, Fe +26.3 meV. In the model, parallel spins lie 55 meV per spin above this order, with the structure held.", "In the model this order is stable against every small turn, so no spiral, canting or other order lies lower.", "Couplings that oppose this order cancel 60% of those that favour it. The Monte Carlo's figure is sensitive to errors in that share.", "The response is on a k-mesh of 256 points, with a smearing of 0.05 eV.", "With the same couplings, quantum spins that all had one S would have mean-field and Curie–Weiss temperatures (S + 1)/S times as large as these classical ones. But the model's moments differ in size, and if the real spins do too, no such factor holds.", "For Cr, Mn, Fe and Ni, r²SCAN's couplings are usually too strong (judging by Alaei et al., arXiv:2504.15764). Classical spins order too low, which partly hides that in the temperature."]}, "run_times": {"this_property": ["r²SCAN single point (8 atoms, 196 k-points, spin-polarised, light settings): 6 s on 4 vCPUs (AMD EPYC).", "r²SCAN single point with exchange couplings (8 atoms, 256 k-points, spin-polarised): 2.7 min on 16 vCPUs (Intel Xeon).", "UppASD, classical Heisenberg Monte Carlo temperature scan with the model's ground state and spin waves (4 spins and 928 couplings per cell, supercells of some thousands of spins): 3.7 min on 2 vCPUs (AMD EPYC).", "Together these used 52 vCPU-minutes."]}}